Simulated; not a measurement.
{"formula": "NiS2", "space_group": "Pa-3", "property": "a magnetic insulator's quasiparticle gap, and each spin's band edges", "method": {"name": "spin-polarised G₀W₀, starting from the crystal as relaxed in r²SCAN", "program": "VASP 6.6.1", "settings": {"start": "r²SCAN"}, "as_run": ["G₀W₀ from r²SCAN, by VASP, on its structure and magnetic order from r²SCAN, with the screening's full dependence on frequency and without spin–orbit coupling or phonons.", "The shifts are those of like states in self-consistent r²SCAN+U, at the edges' k-points and others near them in energy. That run has a U of 4 eV, starts from the collinear filling of the d orbitals, and tries no other."], "by_quantity": ["band gap, least direct gap: G₀W₀ from r²SCAN", "band gap: G₀W₀ from r²SCAN with spin–orbit coupling"], "spin_orbit_shift_from": {"band gap": "r²SCAN+U"}, "in_general": "One step of many-body perturbation theory corrects each spin's band edges, in the ground state's magnetic order. Multiplets and phonons are left out, as is spin–orbit coupling unless named. Against 15 magnets' measured, mostly optical gaps, G₀W₀ from r²SCAN missed by 0.35 eV on average. From HSE06 it was near for Mn²⁺, and otherwise 0.8–1.8 eV too wide. In one more, nearly gapless in r²SCAN, both were far too narrow. VASP calculates every self-energy. Our own scripts extrapolate its results in mesh and basis, carry the basis's effect from state to state by a fit, interpolate between k-points, and add spin–orbit shifts from r²SCAN+U, or else PBEsol+U.", "caveats": ["In our tests from r²SCAN on three crystals with straight Ni–O–Ni or Ni–F–Ni links, finding the basis's effect with parallel spins left the gap 0.2 to 0.35 eV too narrow.", "In tests on several magnets, a second GW code with other pseudopotentials gave gaps up to 0.6 eV wider or narrower, which the stated numerical error doesn't cover."]}, "notes": ["In our tests from r²SCAN on three crystals with straight Ni–O–Ni or Ni–F–Ni links, finding the basis's effect with parallel spins left the gap 0.2 to 0.35 eV too narrow."], "caution": "Some of these results are doubtful; see the notes after them.", "values": {"band_gap_by_G₀W₀_from_r²SCAN_in_eV": 1.04, "least_direct_gap_within_one_spin_by_G₀W₀_from_r²SCAN_in_eV": 1.16, "splitting_of_the_conduction_edge_between_the_spins_by_G₀W₀_from_r²SCAN_in_eV": 0, "splitting_of_the_valence_edge_between_the_spins_by_G₀W₀_from_r²SCAN_in_eV": 0, "edges_in_opposite_spins_by_G₀W₀_from_r²SCAN": false, "band_gap_of_the_r²SCAN_run_from_which_G₀W₀_starts_in_eV": 0.59, "margin_from_the_conduction_edge_up_to_the_lowest_empty_d_level_by_G₀W₀_from_r²SCAN_in_eV": 0, "band_gap_by_G₀W₀_from_r²SCAN_with_spin–orbit_coupling_in_eV": 1.03, "splitting_of_the_conduction_edge_between_the_spins_by_G₀W₀_from_r²SCAN_with_spin–orbit_coupling_in_eV": 0, "margin_from_the_conduction_edge_up_to_the_lowest_empty_d_level_by_G₀W₀_from_r²SCAN_with_spin–orbit_coupling_in_eV": 0}, "structure": {"cell": {"a": 5.695}, "sites": [["Ni", "4a", 0, 0, 0], ["S", "8c", 0.3953, 0.3953, 0.3953]], "relaxed_in": "r²SCAN", "starting_structure": "a measured one from the Crystallography Open Database"}, "notes_on_the_results": {"notes": ["G₀W₀ from r²SCAN, by VASP, on its structure and magnetic order from r²SCAN, with the screening's full dependence on frequency and without spin–orbit coupling or phonons.", "Band gap by G₀W₀: 1.04 eV, indirect. The least direct gap is 1.16 eV. That is in the zone of the magnetic cell, which is twice as large as the crystal's primitive cell and folds its bands.", "By their charge within the atoms' spheres, the states at the top are 41% S p and 32% Ni d, and those at the bottom 84% Ni d. In these runs r²SCAN's own gap is 0.59 eV. The electrons' permittivity ε∞, in the RPA on r²SCAN's orbitals, is 13.2 on the finest mesh, and 6.8 on the one before. The quasiparticles' weights Z are 0.72 at the top and 0.65 at the bottom.", "Convergence: meshes of 1 and 8 k-points, with the screening and the empty bands cut off at 100 eV, put the two edge states 1.70 eV apart. Extrapolating the mesh changes that by −0.01 eV, and extrapolating the basis by −0.66 eV. These steps are numerical, and only their sum is G₀W₀'s gap. The basis's effect was found by G₀W₀ from r²SCAN+U on a coarse mesh, in the chemical cell with parallel spins, with cutoffs of up to 320 eV, and carried to these states by a fit on their orbitals. The gap's numerical error is about ±0.20 eV, mostly from the basis.", "With spin–orbit coupling and the spins along c, the gap is 1.03 eV. The shifts are those of like states in self-consistent r²SCAN+U, at the edges' k-points and others near them in energy. That run has a U of 4 eV, starts from the collinear filling of the d orbitals, and tries no other."], "on_the_method": {"caveats": ["Its least direct gap is in the zone of its magnetic cell, which is larger than the crystal's primitive cell and folds its bands, so an indirect gap can appear direct.", "The gap's numerical error is about ±0.20 eV, mostly from the basis."], "uncertainty_of_the_calculation": {"band gap": "0.2 eV"}}}, "run_times": {"this_calculation": ["VASP, G₀W₀@r²SCAN quasiparticle energies with their ground state (24 atoms, 1 k-point, 960 bands, 100 eV screening cutoff, spin-polarised): 6.3 min on 16 vCPUs (AMD EPYC).", "VASP, G₀W₀@r²SCAN quasiparticle energies with their ground state (24 atoms, 2×2×2 k-mesh, 960 bands, 100 eV screening cutoff, spin-polarised): 21 min on 32 vCPUs (Intel Xeon).", "VASP, ground state for G₀W₀, unfinished (12 atoms, 4 k-points): 37 s on 16 vCPUs (Intel Xeon).", "VASP, G₀W₀@r²SCAN+U quasiparticle energies with ground states in r²SCAN and r²SCAN+U (12 atoms, 4 k-points, 480 bands, 100 eV screening cutoff, spin-polarised): 2.5 min on 16 vCPUs (Intel Xeon).", "VASP, G₀W₀@r²SCAN+U quasiparticle energies with ground states in r²SCAN and r²SCAN+U, 2 runs (12 atoms, 4 k-points, spin-polarised): 25 min (1,824 bands, 260 eV screening cutoff) and 42 min (2,464 bands, 320 eV screening cutoff) on 32 vCPUs (Intel Xeon).", "VASP, r²SCAN+U band energies with and without spin–orbit coupling, including ground states in r²SCAN and r²SCAN+U (24 atoms, 1 k-point, spin-polarised): 27 min on 16 vCPUs (Intel Xeon).", "Together these used 56 vCPU-hours."]}}